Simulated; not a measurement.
{"title": "Diffusion of Sb through Mo₂C, by Mo vacancies", "series": ["Guests in Mo₂C, on the Mo site", "Sb in conducting carbides, on a metal's site"], "method": "Plane-wave PAW DFT in our DFT code, in a neutral periodic cell of the ideal crystal, of fixed size, at 0 K, with no zero-point energy or spin–orbit coupling. The learned potential PET-OMat-S 1.0 proposed starting structures, and gives none of the values. r²SCAN relaxed them with quicker settings: a 2×2×2 k-mesh, a smearing of 0.2 eV, coarser grids, larger cores for a host's late metals, and plane waves that fade out around 390 eV. r²SCAN's energies are single points at those structures, on a 6×6×5 mesh (interpolated from a coarser one) with that cutoff at 450 eV and a search for lower electronic and magnetic states, and are extrapolated from a smearing of 0.1 eV to none. PBEsol, RPBE and optB86b-vdW gave single points on the coarse mesh, with spin only where r²SCAN has moments and with those structures stretched to each one's own lattice, and take r²SCAN's correction for the mesh.", "search": "The potential found 63 forms and tried 142 paths between them. r²SCAN then made 28 relaxations, screened the saddles that could matter by single points, and made 25 climbing-image elastic bands, from bent starts. No saddle's vibrations were calculated. The search allows one vacancy, within 5.6 Å of the guest, and at most one host atom on a wrong site, so it leaves out clusters of vacancies. This is diffusion through the perfect lattice, while in a real film grain boundaries are often much faster.", "definitions": "The migration barrier is the highest saddle of the lowest path found on which the guest can travel without end, over the defect's lowest form. The pair has to travel as a whole, so the vacancy must also get round the guest, or leave it and come back. A binding energy is positive where the two attract. The activation energies are the highest saddle over the lone guest on its site, with and without the cost of making the vacancy, and hold at low temperature while few guests are paired. But where a vacancy costs less than the binding energy, most guests on these sites are paired in equilibrium, so the one with equilibrium vacancies counts from the pair, and equals the migration barrier. Clusters aren't allowed for. A guest that prefers another sort of site has to pay that difference too. A removed host atom goes to a reservoir at either of two limits. Each is where the host meets that pure element (body-centred cubic Mo; diamond) or, if that comes first, where the other element's vacancies cost nothing. Each method has its own limits, which are named as in r²SCAN. These are outer bounds, which ignore antisites, the host's other compounds and any that the guest would form. A relaxation volume is by how much the defect would swell the crystal at a fixed shape (which the bulk modulus also assumes), and directions are on the conventional cell's three axes.", "known_errors": "Against measurements, the main method's activation energies with equilibrium vacancies, taken at a pure element's chemical potential or midway between the two and not at these records' narrower limits, were 51% off on average (2.25 eV, and at worst 101% too high, for Mo in MoSi₂) for 10 cases in TiC, ZrC, NbC, NiAl, MoSi₂, TiSi₂, CoSi₂ and TiN, and 9 were too high. That misses our mark for the values. The other functionals erred alike. The cell's size and the search's limits explain a part. The rest, which wasn't tested, is probably that real samples are off stoichiometry, and diffuse by clusters of defects or along boundaries. So diffusion in a real film may be many decades faster. The barrier wasn't checked apart from the other terms. In tests, a final mesh 1.6 times as dense moved 9 barriers by 0.01 eV on average (0.4% of their size, and 0.03 eV at most), and 21 vacancies' formation energies by 0.03 eV on average (1.4% of their size, and 0.13 eV at most). Cells of twice the size moved 14 barriers by 0.09 eV on average (3.0% of their size, and 0.39 eV at most), and 12 vacancies' formation energies by 0.07 eV on average (2.3% of their size, and 0.29 eV at most). VASP in our DFT code's place moved 7 barriers by 0.01 eV on average (0.3% of their size, and 0.02 eV at most), and 4 vacancies' formation energies by 0.01 eV on average (0.3% of their size, and 0.02 eV at most). The search can miss a lower path or form. Of 53 routes that a test searched again, twice as hard and with other potentials, 4 ended with a saddle or a resting form over 0.1 eV lower, and 2 with one that much higher, by up to 23% of the barrier. Binding energies are less sure in proportion. The denser mesh moved 7 of them by 0.03 eV on average (9% of their size, and 0.06 eV at most), and the larger cells moved 10 by 0.04 eV (10%, and 0.14 eV at most).", "doubts": ["Some of these results are doubtful; see the notes after them."], "host": {"name": "Mo₂C", "structure": "anti-α-PbO₂ type", "space_group": "Pbcn (60)", "r²SCAN lattice constants, Å": [4.725, 6.052, 5.209], "r²SCAN bulk modulus, GPa": 308, "supercell": "144 sites, at least 12.05 Å from their images", "formation energy, eV per atom": {"r²SCAN": -0.17, "PBEsol": -0.2, "RPBE": -0.18, "optB86b-vdW": -0.19}, "r²SCAN mean Bader charges, e": {"Mo": 0.8, "C": -1.61}, "r²SCAN chemical potentials, in eV from the pure elements'": {"Mo-rich": {"Mo": 0.0, "C": -0.51}, "C-rich": {"Mo": -0.25, "C": 0.0}}}, "values": {"migration barrier, eV": {"r²SCAN": 4.19, "PBEsol": 4.23, "RPBE": 4.05, "optB86b-vdW": 4.22}, "vacancy's formation energy, eV": {"against pure Mo": {"r²SCAN": 2.52, "PBEsol": 2.93, "RPBE": 2.46, "optB86b-vdW": 2.77}, "Mo-rich": {"r²SCAN": 2.52, "PBEsol": 2.93, "RPBE": 2.46, "optB86b-vdW": 2.77}, "C-rich": {"r²SCAN": 2.27, "PBEsol": 2.63, "RPBE": 2.19, "optB86b-vdW": 2.49}}, "activation energy with equilibrium vacancies, eV": {"Mo-rich": {"r²SCAN": 4.53, "PBEsol": 5.06, "RPBE": 4.46, "optB86b-vdW": 4.81}, "C-rich": {"r²SCAN": 4.28, "PBEsol": 4.75, "RPBE": 4.18, "optB86b-vdW": 4.53}}, "binding energy of the lowest pair, eV": {"r²SCAN": 2.18, "PBEsol": 2.11, "RPBE": 2.05, "optB86b-vdW": 2.18}, "activation energy at a fixed concentration of vacancies, eV": {"r²SCAN": 2.01, "PBEsol": 2.13, "RPBE": 2.0, "optB86b-vdW": 2.04}, "r²SCAN binding energy of a pair 5.59 Å apart, partly with the quicker settings, eV": 0.04, "the path's highest hop that moves the guest": {"in which": "an atom of Mo moves 2.95 Å and the guest moves 1.37 Å", "its top over the lowest pair, eV": {"r²SCAN": 3.93, "PBEsol": 4.03, "RPBE": 3.81, "optB86b-vdW": 3.99}}, "directions": "That barrier is for travel along [1 0 0] or any equivalent. A vacancy that goes further than 5.6 Å from the guest wasn't tried, and might open more directions at that barrier.", "migration barrier within the (0 1 0) plane or any equivalent (an upper bound), eV": {"r²SCAN": 4.25, "PBEsol": 4.37, "RPBE": 4.14, "optB86b-vdW": 4.28}, "migration barrier in all three dimensions (an upper bound), eV": {"r²SCAN": 4.3, "PBEsol": 4.39, "RPBE": 4.17, "optB86b-vdW": 4.35}, "agreement": "r²SCAN, PBEsol, RPBE and optB86b-vdW put the migration barrier from 4.05 to 4.23 eV, a spread of 4% of r²SCAN's value."}, "rates": {"about": "Each is log₁₀ of a rate in s⁻¹, as ν exp(−E/kT) with that functional's energy. ν is 3.6 THz, the frequency in a sine-shaped well of the limiting hop's r²SCAN height, length and mass. That leaves out the entropy and the number of equivalent hops, which can add two or more decades, and an error of 0.1 eV is 0.75 decades at 400 °C.", "one pair's passages over the highest saddle": {"100 °C": {"r²SCAN": -44.0, "PBEsol": -44.6, "RPBE": -42.1, "optB86b-vdW": -44.4}, "400 °C": {"r²SCAN": -18.8, "PBEsol": -19.1, "RPBE": -17.7, "optB86b-vdW": -19.0}, "800 °C": {"r²SCAN": -7.1, "PBEsol": -7.3, "RPBE": -6.4, "optB86b-vdW": -7.3}}}, "the lowest form, in r²SCAN": {"form": "The guest lies off the sites, 1.13 Å from the nearest. Empty or shared sites: Mo (1.1 Å from the guest), C (1.3 Å from the guest), Mo (1.8 Å from the guest). An atom of C (2.8 Å from the guest) lies off the sites, 2.02 Å from an atom of Mo.", "guest's nearest atoms' distances, Å": {"Mo": [2.64, 2.67, 2.81, 2.83, 2.9, 3.25], "C": [2.76, 2.85, 3.15, 3.2]}, "guest's Bader charge, e": -0.02, "guest's Bader volume, Å³": 22.1, "guest's moment, μB": 0.0, "relaxation volume, Å³": 1.1, "atoms around the guest (x y z from it, Å)": "Mo -0.99 -1.37 -2.03; Mo 1.61 -1.34 1.66; C -2.10 1.78 -0.19; Mo -0.94 1.81 -1.93; Mo 1.53 1.80 1.54; C 2.57 -1.22 -0.20; Mo -0.89 -2.68 0.68; C -2.01 0.27 2.41; C 2.66 1.77 -0.20; Mo 1.48 -2.71 -1.02; C -2.06 0.28 -2.78"}, "the highest saddle, in r²SCAN": {"on a hop in which": "an atom of Mo moves 3.03 Å", "that atom's nearest atoms' distances, Å": {"C": [2.08, 2.09], "Sb": [2.59], "Mo": [2.66]}, "guest's nearest atoms' distances, Å": {"C": [2.24, 2.36, 2.39], "Mo": [2.59, 2.64, 2.8, 2.83, 2.87]}, "guest's Bader charge, e": 0.46, "guest's Bader volume, Å³": 16.2, "guest's moment, μB": 0.0, "relaxation volume, Å³": 3.0, "atoms around the guest (x y z from it, Å)": "C -1.59 -0.17 1.57; C -1.59 1.30 -1.17; C 0.90 -1.85 -1.22; Mo -0.92 -1.25 -2.07; Mo 2.14 1.39 0.66; Mo -0.29 1.35 2.44; Mo 2.14 -1.76 0.58; Mo 2.04 -0.21 -2.01; Mo -0.32 2.90 -0.22; Mo -0.32 -1.72 2.42; Mo -2.66 1.36 0.59; Mo -2.59 -1.72 0.55; Mo -0.41 1.41 -2.87; Mo -0.26 -3.28 -0.19; C 0.88 2.89 1.51"}, "path": {"about": "Energies here are r²SCAN's with the quicker settings, over form A, which is the lowest with the final ones. These hops can be repeated without end, and each round advances the guest by 4.72 Å along [1 0 0] on average.", "forms": {"A": {"energy, eV": 0.0, "form": "The guest lies off the sites, 1.13 Å from the nearest. Empty or shared sites: Mo (1.1 Å from the guest), C (1.3 Å from the guest), Mo (1.8 Å from the guest). An atom of C (2.8 Å from the guest) lies off the sites, 2.02 Å from an atom of Mo."}, "B": {"energy, eV": 1.09, "form": "The guest lies off the sites, 1.52 Å from the nearest. Empty sites: Mo (1.5 Å from the guest), Mo (1.5 Å from the guest)."}, "C": {"energy, eV": 1.74, "form": "The guest is on a site of Mo, 0.25 Å from its centre. Empty site: Mo (2.8 Å from the guest)."}, "D": {"energy, eV": 1.89, "form": "The guest is on a site of Mo, 0.13 Å from its centre. Empty site: Mo (2.9 Å from the guest)."}, "E": {"energy, eV": 2.75, "form": "The guest lies off the sites, 1.55 Å from the nearest. Empty sites: Mo (1.6 Å from the guest), Mo (1.6 Å from the guest)."}}, "hops": [{"from": "A", "to": "B", "in which": "an atom of C moves 2.26 Å", "top, eV": 2.08}, {"from": "B", "to": "C", "in which": "an atom of Mo moves 2.95 Å and the guest moves 1.37 Å", "top, eV": 3.93}, {"from": "C", "to": "D", "in which": "an atom of Mo moves 3.03 Å", "top, eV": 4.18}, {"from": "D", "to": "E", "in which": "the guest moves 1.55 Å", "top, eV": 2.75}, {"from": "E", "to": "D", "in which": "the guest moves 1.55 Å", "top, eV": 2.75}, {"from": "D", "to": "C", "in which": "an atom of Mo moves 3.03 Å", "top, eV": 4.18}, {"from": "C", "to": "B", "in which": "an atom of Mo moves 2.95 Å and the guest moves 1.37 Å", "top, eV": 3.93}, {"from": "B", "to": "A", "in which": "an atom of C moves 2.26 Å", "top, eV": 2.08}]}, "notes_on_the_results": {"doubts": ["The host's atoms are arranged otherwise in the lowest pair than round the lone vacancy. The other methods take r²SCAN's choice for each, which may itself make their binding energies differ."]}, "run_times": ["r²SCAN relaxation of the perfect supercell, in our DFT code (144 atoms): 133 s on 16 vCPUs (AMD EPYC).", "r²SCAN single points at the full cutoff, on the fine mesh with a search for lower electronic states, and on the coarse mesh, in our DFT code, 2 runs (143 to 144 atoms): 696 to 727 s each on 32 vCPUs (AMD EPYC).", "single points in PBEsol, RPBE, optB86b-vdW, in our DFT code, 2 runs (143 to 144 atoms): 348 to 395 s each on 8 vCPUs (AMD EPYC).", "relaxations of a reference crystal or molecule in each functional, in our DFT code, 8 runs (1 to 12 atoms): 5 to 66 s each on 8 vCPUs (AMD EPYC, Intel Xeon).", "a search for forms and paths with the learned potential PET-OMat-S 1.0, which only proposes structures (143 atoms): 2,054 s on 8 vCPUs (AMD EPYC).", "a stretch of the search for the lowest path, which is many r²SCAN relaxations and elastic bands, in our DFT code (143 atoms): 962 s on one H100.", "r²SCAN single points at the full cutoff, on the fine mesh with a search for lower electronic states, and on the coarse mesh, in our DFT code, 8 runs (143 to 144 atoms): 40 to 80 s each on one H100.", "single points in PBEsol, RPBE, optB86b-vdW, in our DFT code, 2 runs (143 to 144 atoms): 12 to 72 s each on one H100.", "a search for single sites' forms with the learned potential PET-OMat-S 1.0, which only proposes structures, 2 runs (143 to 144 atoms): 70 to 343 s each on 4 vCPUs (AMD EPYC, Intel Xeon).", "r²SCAN relaxations of one site, in our DFT code, 2 runs (143 to 144 atoms): 219 to 1,645 s each on 8 vCPUs (AMD EPYC, AMD EPYC 9755)."]}